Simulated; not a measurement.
{"formula": "Cs2PtTe2", "space_group": "Immm", "property": "band gap", "method": {"name": "HSE06, without phonons or spin–orbit coupling, but for the values that name the coupling", "program": "dft", "known_error": "In our tests on nine compounds of Pd, Pt or Ir without moments, none an oxide, fluoride or chloride, HSE06 missed the measured gap by 0.3 eV on average, either way."}, "notes": ["HSE06's band edges were sought on its k-mesh, at points where the ground state's bands lie at or near their edges, and where its own levels pointed to a narrower gap. So a place that symmetry doesn't fix is usually taken from those bands, and is only rough.", "The change that spin–orbit coupling makes to the gap is from HSE06 made self-consistent with it.", "Coordinates of k are in the reciprocal axes of the conventional cell."], "structure": {"cell": {"a": 4.032, "b": 8.308, "c": 11.183}, "sites": [["Cs", "4i", 0, 0, 0.3001], ["Pt", "2b", 0, 0.5, 0.5], ["Te", "4g", 0, 0.2083, 0]], "relaxed_in": "r²SCAN+rVV10", "starting_structure": "a calculated one, made by putting other elements into a structure from the Materials Project or the Crystallography Open Database and relaxing it with the learned potential PET-OMat"}, "values": {"band_gap_eV": 1.77, "gap_type": "indirect", "valence_top_at": "Γ", "conduction_bottom_at": "near k = (0.26, 0.55, 0.01)", "least_direct_gap_eV": 2.34, "least_direct_gap_at": "zone-boundary point k = (0.5, 0.5, 0.5)", "band_gap_with_spin_orbit_eV": 1.75, "least_direct_gap_with_spin_orbit_eV": 2.3}, "ground_state": {"method": "r²SCAN+rVV10", "program": "dft", "energy_above_hull_meV_per_atom": 0, "band_gap_eV": 1.14, "band_gap_with_spin_orbit_eV": 1.11, "magnetic_order": "none"}, "run_times": {"this_property": ["HSE06 single point with band energies, 2 runs (5 atoms): 7 s (24 k-points, bands at 2 k-points) and 21 s (128 k-points, bands at 3 k-points) on 16 vCPUs (AMD EPYC).", "HSE06+SOC single point with band energies (5 atoms, 24 k-points, bands at 2 k-points): 33 s on 16 vCPUs (AMD EPYC).", "Together these used 16 vCPU-minutes."]}}